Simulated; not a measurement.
{"formula": "AgZnGaTe3", "space_group": "Cm", "property": "electric field gradients and quadrupole couplings", "method": {"name": "r²SCAN+rVV10", "program": "dft", "known_error": "In our tests on 74 crystals, 83 quadrupole couplings of various elements lay typically 10% from the measured ones, and within 25% four times in five, though small ones can be far off."}, "notes": ["The gradients are for atoms at rest. Vzz is the tensor's principal value of largest size. A coupling is the size of eQVzz/h, for the isotope's tabulated quadrupole moment Q (Stone, IAEA, INDC(NDS)-0833, 2021). A site's number counts its element's sites in the structure's order.", "Spin–orbit coupling is left out, which can move the gradients at and beside Te. In our tests it moved some heavy elements' by next to nothing, and Bi's in Bi₂Se₃ by over half.", "The remaining notes are on the crystal's structure and ground state.", "r²SCAN+rVV10 puts Cu's and Ag's filled d levels too high, so such a compound's gap is typically 0.6 to 1.1 eV too narrow, and can close.", "With spin–orbit coupling a gap in r²SCAN+rVV10 is usually too narrow, so it needn't be nearer the real one than the gap without."], "caution": "Some of these results are doubtful; see the notes after them.", "values": {"sites": {"Ag": {"Vzz_1e21_V_per_m2": 2.25, "asymmetry": 0.68}, "Zn": {"Vzz_1e21_V_per_m2": 1.34, "asymmetry": 0.73, "isotope": "67Zn", "quadrupole_coupling_size_MHz": 3.95, "highest_NQR_line_MHz": 1.09}, "Ga": {"Vzz_1e21_V_per_m2": -3.66, "asymmetry": 0.44, "Vzz_axis": "at 21° to its shortest bond (to Te)", "isotope": "69Ga", "quadrupole_coupling_size_MHz": 15.1, "highest_NQR_line_MHz": 7.8}, "Te1": {"Vzz_1e21_V_per_m2": -24.5, "asymmetry": 0.74}, "Te2": {"Vzz_1e21_V_per_m2": 30.1, "asymmetry": 0.85}, "Te3": {"Vzz_1e21_V_per_m2": 20.9, "asymmetry": 0.62}}}, "structure": {"cell": {"a": 14.477, "b": 4.325, "c": 6.267, "beta": 115.56}, "sites": [["Ag", "2a", 0, 0, 0], ["Zn", "2a", 0.333, 0, 0.3277], ["Ga", "2a", 0.6648, 0, 0.675], ["Te", "2a", 0.1721, 0, 0.4285], ["Te", "2a", 0.4974, 0, 0.7259], ["Te", "2a", 0.827, 0, 0.0823]], "relaxed_in": "r²SCAN+rVV10", "starting_structure": "a calculated one, made by putting other elements into a structure from the Materials Project or the Crystallography Open Database and relaxing it with the learned potential PET-OMat"}, "ground_state": {"method": "r²SCAN+rVV10", "program": "dft", "energy_above_hull_meV_per_atom": 17, "magnetic_order": "none"}, "notes_on_the_results": {"notes": ["By Löwdin's projections, Ga's p orbital along the axis of Vzz holds 0.65 electrons, and the two across it 0.61 each on average. These counts move charge from anions to cations, so they compare only between sites with like neighbours, and to about 0.03 electron. So small an imbalance says little about the gradient.", "Where the asymmetry is near 1, Vzz's sign and axis say little."]}, "run_times": {"this_property": ["r²SCAN+rVV10 single point with electric field gradients (6 atoms, 192 k-points): 21 s on 4 vCPUs (AMD EPYC).", "r²SCAN+rVV10 single point (6 atoms, 192 k-points): 25 s on 4 vCPUs (AMD EPYC).", "Together these used 3.1 vCPU-minutes."]}}